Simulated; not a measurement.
{"formula": "KSb(NO3)F3", "space_group": "Pbca", "property": "orbital make-up of the electronic states", "method": {"name": "r²SCAN, with Löwdin's projections of the states", "program": "our DFT code", "known_error": "In our tests on 61 crystals, our DFT code and VASP agreed within 0.05 eV on a centre and 1 point on a share nine times in ten, but another choice of orbitals often changes a share by 10 to 60% of itself, and typically moves a centre by 0.1 eV, or by 0.3 for an early metal's d and 0.7 for a metal's p."}, "notes": ["Our DFT code projects the states on free atoms' orbitals, made orthogonal by Löwdin's method, and our own script averages over energy, so counts and shares are approximate.", "A shell's centre is the mean energy of the middle 80% of its filled states, over all its element's atoms, and its marks are the means around their 10% and 90% points. Its count includes its share of the bonds, so a formally empty shell has one too.", "What a shell has below the lowest energy that is counted, as in the 2s bands of N, O and F, is left out, so its count can be short.", "Energies are from the valence-band top, and states are counted down to −12 eV, or −17 for K 3p and Sb 5s. A shell may have gaps between its marks, so its centre is a mean and needn't be a level. Weight in a distant band can pull a mark far out, and the centre too.", "The shares of the highest filled and the lowest empty state are means over any states that are degenerate with them. Those within 0.3 eV can differ, since a flatter band nearby can outweigh that state.", "The rest of the states lies in shells that aren't named, such as most elements' outer s, or in no orbital, as between the atoms. Most metals' empty p shells aren't projected on, so their neighbours' counts and shares take in part of that weight.", "These states are calculated without spin–orbit coupling, which would split Sb 5p.", "The remaining notes are on the crystal's structure and ground state.", "The gap in r²SCAN is typically 20 to 30% too narrow, by our tests."], "values": {"filled_shells": {"K 3p": {"electrons_per_atom": 6.0, "centre_eV": -10.93, "lower_mark_eV": -11.0, "upper_mark_eV": -10.9}, "Sb 5s": {"electrons_per_atom": 1.7, "centre_eV": -5.19, "lower_mark_eV": -8.6, "upper_mark_eV": -0.3}, "Sb 5p": {"electrons_per_atom": 1.2, "centre_eV": -3.78, "lower_mark_eV": -6.9, "upper_mark_eV": -0.5}, "N 2p": {"electrons_per_atom": 1.8, "centre_eV": -7.7, "lower_mark_eV": -8.3, "upper_mark_eV": -7.2}, "O 2p": {"electrons_per_atom": 4.5, "centre_eV": -3.12, "lower_mark_eV": -8.2, "upper_mark_eV": -0.4}, "F 2p": {"electrons_per_atom": 5.6, "centre_eV": -3.43, "lower_mark_eV": -5.3, "upper_mark_eV": -2.4}}, "shares_within_0.3_eV_of_the_valence_band_top_percent": {"O 2p": 73, "Sb 5s": 12, "F 2p": 8, "Sb 5p": 5, "the rest": 1}, "shares_within_0.3_eV_of_the_conduction_band_bottom_percent": {"O 2p": 49, "N 2p": 34, "Sb 5p": 9, "F 2p": 2, "the rest": 5}, "shares_of_the_highest_filled_state_percent": {"O 2p": 46, "Sb 5s": 27, "F 2p": 15, "Sb 5p": 10, "the rest": 2}, "shares_of_the_lowest_empty_state_percent": {"O 2p": 47, "N 2p": 33, "Sb 5p": 12, "F 2p": 2, "the rest": 5}}, "structure": {"cell": {"a": 7.867, "b": 18.039, "c": 7.859}, "sites": [["K", "8c", 0.0758, 0.1848, 0.0761], ["Sb", "8c", 0.0738, 0.1071, 0.5503], ["N", "8c", 0.1295, 0.0045, 0.1426], ["O", "8c", 0.0238, 0.0395, 0.2286], ["O", "8c", 0.1508, 0.5647, 0.6721], ["O", "8c", 0.2123, 0.0346, 0.0277], ["F", "8c", 0.0829, 0.6843, 0.039], ["F", "8c", 0.1229, 0.1795, 0.7286], ["F", "8c", 0.2373, 0.1577, 0.4034]], "relaxed_in": "r²SCAN", "starting_structure": "a measured one from the Crystallography Open Database"}, "ground_state": {"method": "r²SCAN", "program": "our DFT code", "energy_above_hull_meV_per_atom": 115, "magnetic_order": "none"}, "notes_on_the_results": {"notes": ["The highest energy at which K 3p holds most of the states is −10.87 eV, and the next band begins 0.50 eV above that."]}, "run_times": {"this_property": ["Our DFT code, r²SCAN single point with density of states (72 atoms, 48 k-points, 147-point k-mesh for the density of states): 6.2 min on 16 vCPUs (Intel Xeon)."]}}